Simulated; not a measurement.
{"title": "SiHCl₃(g) → SiHCl₂* + Cl*, at the two atoms of one dimer (bare Si and bare Si) on otherwise H-covered Si(001)-2×1, with one Ga atom in the nearest like top site that isn't bonded to the site", "sort": "dissociative adsorption", "process": "epitaxy on Si from the vapour, or its doping, pretreatment or contamination", "equation": "SiHCl₃(g) → SiHCl₂* + Cl*", "surface": "H-covered Si(001)-2×1, with one Ga atom in the nearest like top site that isn't bonded to the site: rows of dimers, eight to a cell. Each dangling bond bears H, except on Ga and at the reacting site. The site is the two atoms of one dimer (Si and Si), which are bare. What it costs to uncover a site isn't counted. In the equation, * marks a group on the surface.", "molecules": ["trichlorosilane"], "series": [{"series": "dissociative adsorption, as a guest atom changes (reaction: SiHCl₃(g) → SiHCl₂* + Cl*; crystal: Si; face: (001)-2×1; cover of the other sites: H; at the two atoms of one dimer (bare Si and bare Si))", "what_changes": "a guest atom", "here": "with one Ga atom in the nearest like top site that isn't bonded to the site"}, {"series": "dissociative adsorption, as the reaction changes (crystal: Si; face: (001)-2×1; cover of the other sites: H; a guest atom: with one Ga atom in the nearest like top site that isn't bonded to the site; at the two atoms of one dimer (bare Si and bare Si))", "what_changes": "the reaction", "here": "SiHCl₃(g) → SiHCl₂* + Cl*"}], "method": {"slab": "The slab has 7 atomic layers, and was built at the bulk's r²SCAN+rVV10 lattice constants. Its lowest two layers are held, as is the underside's ending of H. The top's reconstruction and cover were chosen, and weren't tested against others. For this record DFT relaxed all but the 64 held atoms of the slab's 157 (GaSi₁₁₁H₄₅), in a periodic cell of 15.37 by 15.37 Å at 90° (2.36 nm²) that is 27.5 Å high.", "dft": "Plane-wave PAW DFT in our DFT code, with a cutoff of 510 eV (around which the plane waves fade out), the single k-point (0.25, 0.25), Gaussian smearing of 0.02 eV and a dipole correction. Each gas is one molecule in a box, at the same cutoff. Structures were converged on r²SCAN+rVV10's own forces, to 0.03 eV/Å unless a doubt says otherwise, by our optimiser, in which a learned potential only chooses the next point. Each energy is then a single point with a search for lower electronic states, magnetic ones included. The values in HSE06-D3(BJ), rev-vdW-DF2 and RPBE are such single points on r²SCAN+rVV10's structures, and not those methods' own minima or saddles. RPBE has no dispersion term, so can put a state that dispersion binds, as it does a large adsorbed molecule, far too high.", "search": "Paths were searched with the potential PET-MAD (PET-MAD-S 1.6, learned from r²SCAN without spin), with D3(BJ) added. From 2 choices of reacting atoms it relaxed 112 poses with the bonds half made, tried to climb from 16 of them to saddles, and drove the bonds from 10 other starts, and found 9 paths, repeats included. 3 of the lowest paths were then tried in DFT. The record gives one that runs downhill from the gas if there is one, and otherwise the lowest, preferring those without side reactions. Each saddle has a negative curvature in DFT, and was followed down on both sides. A lower path, or another reaction altogether, may exist. Any barrier between the gas and the path's start wasn't searched for in DFT.", "zero_point_terms": "They are harmonic, from the vibrations of 11 atoms at and around the reacting bonds, with all the others held. Each is for r²SCAN+rVV10's own states, and needn't suit a method whose value is between others.", "warnings": "The optimiser's points go through the program's interface for dynamics, which can warn of a trajectory's energy whenever the search jumps to an unrelated structure. A real change of electronic state at a given structure shows against its single point, and is then listed as a doubt."}, "known_errors": ["This sort of step missed our check against measurements. Against 3 measured activation energies of hydrides' and HCl's sticking on Si(001) and Ge(001), with zero-point terms added and the lowest of our mechanisms for each, r²SCAN+rVV10 was off by 0.33 eV on average (98% of their mean size), and too low in each. On the same structures the error was 0.26 eV (77%) in HSE06-D3(BJ), 0.21 eV (62%) in rev-vdW-DF2, 0.19 eV (57%) in RPBE. An apparent activation energy of sticking is only a rough measure of the saddle's energy from the gas.", "In 94 random steps of this kind, a second search with two to four times the tries found a path more than 0.1 eV lower, or one with no barrier, in 6, where barriers averaged 1.0 eV. Six slower ones hadn't ended, and neither search can find a mechanism that wasn't among its routes.", "On our structures, mostly of non-metals, VASP's single points repeated 133 of r²SCAN+rVV10's barriers to 0.008 eV on average (1% of their mean size), and 159 reaction energies to 0.012 eV (1%). A finer k-mesh moved such values by under 0.01 eV on average (under 1%), and by 0.17 eV at most.", "Energies are electronic ones, extrapolated to no smearing, with no zero-point, thermal or entropy terms and no spin–orbit coupling. They hold for this slab and coverage, and the slab's size wasn't varied for this case."], "reacting_bonds": {"site_and_mechanism": "SiHCl₂ goes to a surface Si atom and Cl to the other", "bonds_to_form": ["Si158–Si11", "Cl159–Si12"], "bonds_to_break": ["Si158–Cl159"]}, "outcome": "One saddle was found on the path.", "values": [{"quantity": "barrier", "definition": "The energy of the saddle less that of the adsorbed complex. The path itself starts 0.12 eV above the latter, and no barrier between those two was calculated.", "eV": {"r²SCAN+rVV10": 0.25, "HSE06-D3(BJ)": 0.22, "rev-vdW-DF2": 0.23, "RPBE": 0.23}, "agreement": "The slab's 3 methods with dispersion span 0.03 eV, or 12% of r²SCAN+rVV10's value.", "zero_point_term_to_add_eV": {"r²SCAN+rVV10": -0.02}}, {"quantity": "saddle's energy from the gas", "definition": "The energy of the saddle less that of the reactants apart. It's negative where the saddle lies below the gas's level.", "eV": {"r²SCAN+rVV10": -0.23, "HSE06-D3(BJ)": -0.43, "rev-vdW-DF2": -0.23, "RPBE": 0.41}, "agreement": "The slab's 3 methods with dispersion agree on the sign, and span 0.20 eV, or 87% of r²SCAN+rVV10's value. RPBE, without dispersion, has the opposite sign to r²SCAN+rVV10.", "zero_point_term_to_add_eV": {"r²SCAN+rVV10": -0.01}}, {"quantity": "reverse barrier", "definition": "The energy of the saddle less that of the path's end.", "eV": {"r²SCAN+rVV10": 2.21, "HSE06-D3(BJ)": 2.23, "rev-vdW-DF2": 2.06, "RPBE": 1.94}, "agreement": "The slab's 3 methods with dispersion span 0.17 eV, or 8% of r²SCAN+rVV10's value.", "zero_point_term_to_add_eV": {"r²SCAN+rVV10": -0.03}}, {"quantity": "largest rise", "definition": "Each method's own largest rise from one state to a later one, between the reactants and the products, among the states that it calculated. In r²SCAN+rVV10 it's from the adsorbed complex to the saddle.", "eV": {"r²SCAN+rVV10": 0.25, "HSE06-D3(BJ)": 0.22, "rev-vdW-DF2": 0.23, "RPBE": 0.41}, "agreement": "The slab's 3 methods with dispersion span 0.03 eV, or 12% of r²SCAN+rVV10's value.", "zero_point_term_to_add_eV": {"r²SCAN+rVV10": -0.02}}, {"quantity": "adsorption energy", "definition": "The energy of the adsorbed complex less that of the reactants apart. It's negative where the gas binds, before it reacts. Only places near the reacting sites were searched.", "eV": {"r²SCAN+rVV10": -0.48, "HSE06-D3(BJ)": -0.64, "rev-vdW-DF2": -0.46, "RPBE": 0.17}, "agreement": "The slab's 3 methods with dispersion agree on the sign, and span 0.18 eV, or 38% of r²SCAN+rVV10's value. RPBE, without dispersion, has the opposite sign to r²SCAN+rVV10.", "zero_point_term_to_add_eV": {"r²SCAN+rVV10": 0.01}}, {"quantity": "reaction energy", "definition": "The energy of the path's end less that of the reactants apart. It's negative where the step releases energy. The product is the minimum in which this path ends, and may not be the lowest.", "eV": {"r²SCAN+rVV10": -2.44, "HSE06-D3(BJ)": -2.65, "rev-vdW-DF2": -2.28, "RPBE": -1.53}, "agreement": "The slab's 3 methods with dispersion agree on the sign, and span 0.37 eV, or 15% of r²SCAN+rVV10's value. RPBE, without dispersion, has the same sign as r²SCAN+rVV10.", "zero_point_term_to_add_eV": {"r²SCAN+rVV10": 0.03}}, {"quantity": "reaction energy to the lowest product found", "definition": "The same equation's energy, to the lowest product of a separate search over sites and conformers, which a learned potential proposed and DFT relaxed. No path to that product was calculated. This case's series take this value. Its route or site, before it relaxed: SiHCl₂ goes to a surface Si atom and Cl to the other. In it Si11 is bonded to Si158, Si23, Si27 and Si12; Si12 is bonded to Cl159, Si24, Si28 and Si11; Si158 is bonded to H162, Cl161, Cl160 and Si11; Cl159 is bonded to Si12.", "eV": {"r²SCAN+rVV10": -2.57, "HSE06-D3(BJ)": -2.78, "rev-vdW-DF2": -2.41, "RPBE": -1.71}, "agreement": "The slab's 3 methods with dispersion agree on the sign, and span 0.37 eV, or 14% of r²SCAN+rVV10's value. RPBE, without dispersion, has the same sign as r²SCAN+rVV10."}], "rate_constants": {"about": "log₁₀ of rates in s⁻¹ over one saddle at one site, by harmonic transition-state theory. Each takes its method's energies, and r²SCAN+rVV10's quantum vibrations of the atoms that the zero-point terms cover, with those under 50 cm⁻¹ raised to that. The spread is that of the methods with dispersion. It isn't the whole error, since tunnelling, other paths, anharmonic motion and the other atoms' entropy are left out. None is given where a barrier is too low for the theory, or from a molecule that the method binds by under 3kT. They haven't been checked against measurements, and aren't rates of growth or etching.", "tables": [{"of": "From the gas over the saddle. It's for a free site and an ideal gas at 1 Torr, and holds while adsorbed molecules mostly desorb again. None is given where they would mostly fill the site.", "rates": [{"celsius": 400, "log10_per_second": {"r²SCAN+rVV10": 2.3, "HSE06-D3(BJ)": 3.8, "rev-vdW-DF2": 2.3, "RPBE": -2.5}, "spread_in_decades": 1.5}, {"celsius": 600, "log10_per_second": {"r²SCAN+rVV10": 2.1, "HSE06-D3(BJ)": 3.3, "rev-vdW-DF2": 2.1, "RPBE": -1.6}, "spread_in_decades": 1.2}, {"celsius": 800, "log10_per_second": {"r²SCAN+rVV10": 2.0, "HSE06-D3(BJ)": 3.0, "rev-vdW-DF2": 2.0, "RPBE": -1.0}, "spread_in_decades": 1.0}, {"celsius": 1000, "log10_per_second": {"r²SCAN+rVV10": 2.0, "HSE06-D3(BJ)": 2.8, "rev-vdW-DF2": 2.0, "RPBE": -0.5}, "spread_in_decades": 0.8}]}, {"of": "From the adsorbed complex over the saddle. The molecule can desorb instead, so this doesn't rank gases by how readily they react.", "rates": [{"celsius": 400, "log10_per_second": {"r²SCAN+rVV10": 10.1, "HSE06-D3(BJ)": 10.4, "rev-vdW-DF2": 10.3, "RPBE": null}, "spread_in_decades": 0.3}, {"celsius": 600, "log10_per_second": {"r²SCAN+rVV10": 10.5, "HSE06-D3(BJ)": 10.7, "rev-vdW-DF2": 10.6, "RPBE": null}, "spread_in_decades": 0.2}, {"celsius": 800, "log10_per_second": {"r²SCAN+rVV10": 10.8, "HSE06-D3(BJ)": 10.9, "rev-vdW-DF2": 10.9, "RPBE": null}, "spread_in_decades": 0.1}, {"celsius": 1000, "log10_per_second": {"r²SCAN+rVV10": 10.9, "HSE06-D3(BJ)": 11.1, "rev-vdW-DF2": 11.0, "RPBE": null}, "spread_in_decades": 0.2}]}, {"of": "Backwards from the path's end over the saddle.", "rates": [{"celsius": 400, "log10_per_second": {"r²SCAN+rVV10": -3.7, "HSE06-D3(BJ)": -3.8, "rev-vdW-DF2": -2.5, "RPBE": -1.7}, "spread_in_decades": 1.3}, {"celsius": 600, "log10_per_second": {"r²SCAN+rVV10": 0.1, "HSE06-D3(BJ)": 0.0, "rev-vdW-DF2": 1.0, "RPBE": 1.6}, "spread_in_decades": 1.0}, {"celsius": 800, "log10_per_second": {"r²SCAN+rVV10": 2.4, "HSE06-D3(BJ)": 2.4, "rev-vdW-DF2": 3.2, "RPBE": 3.7}, "spread_in_decades": 0.8}, {"celsius": 1000, "log10_per_second": {"r²SCAN+rVV10": 4.1, "HSE06-D3(BJ)": 4.0, "rev-vdW-DF2": 4.7, "RPBE": 5.1}, "spread_in_decades": 0.7}]}]}, "notes": ["HSE06-D3(BJ)'s values are less sure, since the program warned of the surface before the step and the adsorbed complex (dispersion reference change)."], "states": {"about": "All of these are r²SCAN+rVV10's, unless a key names another method. An atom's number is its place in the cell, and a bonded neighbour is any atom within about 1.3 times the sum of the covalent radii, which at a saddle can be a mere contact. Energies count from the surface before the step, with any arriving gas far away. An imaginary wavenumber is from DFT's curvature along a direction that the optimiser's model gave, so its size is a lower limit. Stiff vibrations are the harmonic ones above 1300 cm⁻¹, of the atoms around the reacting bonds alone. Bader's charges are left out where their basins were doubtful, and on a slab with covalent bonds between like atoms, where their signs can mislead. Löwdin's are on another scale, and are too positive by the electrons that their orbitals miss, as their mean shows. A slab's gap and edges are those of the whole thin slab at its k-points, surface states and underside included, so they aren't the material's own. Those points omit Γ, so they can overstate even the slab's gap, and serve only to compare states. Where a molecule has no bound empty level, its LUMO is a state of its box. The dipole is the whole cell's, and is positive where its positive end is on top.", "in_order": [{"state": "the surface before the step", "is": "a minimum", "bonded_neighbours_Å": {"Si11": "Si12 2.31, Si23 2.36, Si27 2.37", "Si12": "Si11 2.31, Si28 2.33, Si24 2.33"}, "loewdin_charges_e": {"Si11": -0.13, "Si12": 0.23, "mean of all atoms": 0.04}, "gap_eV": {"r²SCAN+rVV10": 1.12, "HSE06-D3(BJ)": 1.51}, "band_edges_from_the_vacuum_eV": {"r²SCAN+rVV10": {"highest_filled": -5.06, "lowest_empty": -3.94}, "HSE06-D3(BJ)": {"highest_filled": -5.24, "lowest_empty": -3.73}}, "dipole_e_Å": 0.22}, {"state": "the arriving gas", "is": "a molecule of SiHCl₃", "lengths_Å": {"Si158–Cl159": 2.03}, "stiff_vibrations_per_cm": [2303], "bonded_neighbours_Å": {"Si158": "H162 1.47, Cl161 2.03, Cl159 2.03, Cl160 2.03", "Cl159": "Si158 2.03"}, "loewdin_charges_e": {"Si158": 1.09, "Cl159": -0.22, "mean of all atoms": 0.07}, "homo_lumo_gap_eV": {"r²SCAN+rVV10": 7.45, "HSE06-D3(BJ)": 8.21}}, {"state": "the adsorbed complex", "is": "a minimum off the path, the lowest that was found with the gas whole, which may lie at another site", "energy_eV": -0.48, "lengths_Å": {"Si158–Cl159": 2.07, "Cl159–Ga7": 2.83, "Si158–Ga7": 3.93}, "stiff_vibrations_per_cm": [2300], "bonded_neighbours_Å": {"Ga7": "Si19 2.37, Si23 2.37, Si8 2.45", "Si158": "H162 1.47, Cl161 2.02, Cl160 2.02, Cl159 2.07", "Cl159": "Si158 2.07"}, "loewdin_charges_e": {"Ga7": 0.01, "Si158": 1.06, "Cl159": -0.14, "mean of all atoms": 0.04}, "gap_eV": {"r²SCAN+rVV10": 1.12, "HSE06-D3(BJ)": 1.51}, "dipole_e_Å": 0.32}, {"state": "the path's start", "is": "a minimum", "energy_eV": -0.36, "lengths_Å": {"Si158–Si11": 3.99, "Cl159–Si12": 2.99, "Si158–Cl159": 2.06}}, {"state": "the saddle", "is": "a saddle", "energy_eV": -0.23, "lengths_Å": {"Si158–Si11": 3.11, "Cl159–Si12": 2.47, "Si158–Cl159": 2.15}, "angles_deg": {"Cl159–Si158–Si11": 82, "Si158–Cl159–Si12": 98}, "imaginary_wavenumber_per_cm": 89, "stiff_vibrations_per_cm": [2207], "bonded_neighbours_Å": {"Si11": "Si23 2.35, Si12 2.36, Si27 2.36", "Si12": "Si28 2.34, Si24 2.34, Si11 2.36, Cl159 2.47", "Si158": "H162 1.47, Cl161 2.02, Cl160 2.06, Cl159 2.15", "Cl159": "Si158 2.15, Si12 2.47"}, "loewdin_charges_e": {"Si11": -0.2, "Si12": 0.27, "Si158": 1.0, "Cl159": -0.09, "mean of all atoms": 0.04}, "gap_eV": {"r²SCAN+rVV10": 1.51, "HSE06-D3(BJ)": 1.92}, "dipole_e_Å": 0.23}, {"state": "the path's end", "is": "a minimum", "energy_eV": -2.44, "lengths_Å": {"Si158–Si11": 2.34, "Cl159–Si12": 2.08, "Si158–Cl159": 4.37}, "stiff_vibrations_per_cm": [2203], "bonded_neighbours_Å": {"Si11": "Si23 2.34, Si27 2.34, Si158 2.34, Si12 2.42", "Si12": "Cl159 2.08, Si28 2.35, Si24 2.36, Si11 2.42", "Si158": "H162 1.48, Cl160 2.05, Cl161 2.06, Si11 2.34", "Cl159": "Si12 2.08"}, "loewdin_charges_e": {"Si11": -0.04, "Si12": 0.39, "Si158": 0.8, "Cl159": -0.24, "mean of all atoms": 0.04}, "gap_eV": {"r²SCAN+rVV10": 1.74, "HSE06-D3(BJ)": 2.2}, "dipole_e_Å": -0.01}]}, "structures": {"about": "Positions in Å of the reacting groups and the atoms that hold them, with the vacuum along +z. The slab is periodic in its plane, so two bonded atoms may be printed a cell apart. The minima and saddles are r²SCAN+rVV10's.", "the path's start": "Si11 8.25 7.76 15.25; Si12 10.48 7.69 14.56; Si23 7.75 5.92 13.84; Si24 11.45 5.72 13.76; Si27 7.81 9.58 13.79; Si28 11.43 9.65 13.74; Si158 10.60 6.70 18.30; Cl159 12.00 7.67 17.14; Cl160 11.60 5.54 19.62; Cl161 9.49 8.08 19.28; H162 9.76 5.87 17.43", "the saddle": "Si11 8.28 7.76 15.19; Si12 10.58 7.68 14.67; Si23 7.74 5.92 13.83; Si24 11.46 5.72 13.75; Si27 7.80 9.59 13.78; Si28 11.44 9.65 13.75; Si158 9.50 6.71 17.84; Cl159 11.28 7.60 17.03; Cl160 10.37 5.61 19.35; Cl161 8.36 8.07 18.81; H162 8.94 5.67 16.96", "the path's end": "Si11 8.42 7.74 14.98; Si12 10.85 7.69 14.95; Si23 7.74 5.85 13.78; Si24 11.46 5.75 13.77; Si27 7.80 9.64 13.76; Si28 11.43 9.63 13.75; Si158 7.31 7.71 17.04; Cl159 11.68 7.70 16.86; Cl160 8.54 7.90 18.68; Cl161 5.95 9.26 17.07; H162 6.53 6.47 17.23"}, "run_times": ["relaxations with the learned potential PET-MAD and D3(BJ) (157 atoms): 35 s on 8 vCPUs (Intel Xeon).", "search for the step's paths with the learned potential PET-MAD and D3(BJ) (162 atoms): 3,190 s on 16 vCPUs (AMD EPYC).", "r²SCAN+rVV10 relaxation in our DFT code, with the learned potential PET-MAD choosing the steps, 8 runs (157 to 162 atoms): 57 to 194 s each on 16 vCPUs (AMD EPYC).", "r²SCAN+rVV10 single point in our DFT code, with a search for lower electronic states, 11 runs (157 to 162 atoms): 102 to 411 s each on 16 vCPUs (AMD EPYC, AMD EPYC 9755, Intel Xeon).", "r²SCAN+rVV10 relaxation of a molecule in our DFT code, with the learned potential PET-MAD choosing the steps (5 atoms): 15 s on 8 vCPUs (AMD EPYC).", "r²SCAN+rVV10 single point of a molecule in our DFT code, with a search for lower electronic states (5 atoms): 18 s on 8 vCPUs (AMD EPYC).", "r²SCAN+rVV10 search for saddles and their ends in our DFT code, with the learned potential PET-MAD choosing the steps (162 atoms): 1,161 s on 16 vCPUs (AMD EPYC).", "search for the lowest product with the learned potential PET-MAD and D3(BJ) (162 atoms): 397 s on 16 vCPUs (Intel Xeon).", "rev-vdW-DF2 single point in our DFT code, with a search for lower electronic states, 2 runs (157 to 162 atoms): 63 to 91 s each on 16 vCPUs (AMD EPYC).", "RPBE single point in our DFT code, with a search for lower electronic states, 2 runs (157 to 162 atoms): 54 to 56 s each on 16 vCPUs (AMD EPYC).", "HSE06-D3(BJ) single point in our DFT code, with a search for lower electronic states (162 atoms): 29 s on one H100.", "ωB97M-V single point in our DFT code, with a search for lower electronic states (162 atoms): 85 s on one H100.", "rev-vdW-DF2 single point of a molecule in our DFT code, with a search for lower electronic states (5 atoms): 12 s on 8 vCPUs (AMD EPYC).", "RPBE single point of a molecule in our DFT code, with a search for lower electronic states (5 atoms): 7 s on 8 vCPUs (AMD EPYC).", "HSE06-D3(BJ) single point of a molecule in our DFT code, with a search for lower electronic states (5 atoms): 16 s on 8 vCPUs (AMD EPYC).", "HSE06-D3(BJ) single point in our DFT code, with a search for lower electronic states (157 atoms): 23 s on one H200.", "rev-vdW-DF2 single points on 3 structures in our DFT code, with a search for lower electronic states (162 atoms): 278 s on 16 vCPUs (AMD EPYC).", "RPBE single points on 3 structures in our DFT code, with a search for lower electronic states (162 atoms): 266 s on 16 vCPUs (AMD EPYC).", "HSE06-D3(BJ) single points on 3 structures in our DFT code, with a search for lower electronic states (162 atoms): 60 s on one H200.", "r²SCAN+rVV10 force constants by finite differences in our DFT code, 4 runs (157 to 162 atoms): 547 to 1,087 s each on 16 vCPUs (AMD EPYC).", "r²SCAN+rVV10 force constants by finite differences in our DFT code (5 atoms): 65 s on 8 vCPUs (AMD EPYC)."]}